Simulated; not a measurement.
{"formula": "Fe5Ir", "space_group": "Cmmm", "property": "magnetocrystalline anisotropy and orbital moments", "method": {"name": "r²SCAN with spin–orbit coupling, in the projected form, by second variation, summed by tetrahedra", "program": "dft", "known_error": "On 20 ferromagnetic metals in our tests, given their measured structures and orders, it had the measured easy direction for 16 and the anisotropy constant within a factor of two for 10, but another order can reverse its sign. r²SCAN has no unique form for spins that can tilt. On 60 random magnets with small cells, in the DFT code but with smearing, older PAW data and coarser k-meshes, the spin–orbit part in its multicollinear form, which we trust less, differed from the projected form's by a median of 21%, and had the other sign for 6. In the projected form, second variation came within 10% of self-consistent runs for 56 of the 58 of those that had both."}, "notes": ["These values belong to the calculated collinear order, which may well not be the real one, and another order would have others.", "The anisotropy field is 2K/M, the magnetic hardness is √(K/μ₀M²), and the bound on the energy product is for a coercivity as large as that field.", "With so heavy an element, second variation can be a third off a self-consistent result.", "The anisotropy is for 0 K, and includes the dipolar energy. We haven't tested the orbital moments against measurements.", "An element's sites are numbered as they come in the structure.", "The remaining notes are on the crystal's structure and ground state.", "r²SCAN puts the magnetic metals Cr, Fe and Co too low in energy beside many of their compounds, so one that has been made can seem unstable, most of all where that element is among its competing phases.", "The magnetic orders were compared without spin–orbit coupling, which is strong on Ir, and can change which is lowest.", "r²SCAN can give a metal moments that are too large, or that the real one lacks, and can choose the wrong order."], "caution": "The crystal's structure or ground state is in some doubt; see the notes after the results.", "structure": {"cell": {"a": 2.899, "b": 12.364, "c": 4.148}, "sites": [["Fe", "2a", 0, 0, 0], ["Fe", "4i", 0, 0.3316, 0], ["Fe", "4j", 0, 0.1701, 0.5], ["Ir", "2c", 0.5, 0, 0.5]], "relaxed_in": "r²SCAN", "starting_structure": "a calculated one from the Alexandria database"}, "values": {"anisotropy_constant_MJ_per_m3": 4.43, "anisotropy_energy_meV_per_magnetic_atom": 0.41, "easy_axis": "b", "hard_axis": "c", "direction_is_clear_of_the_k_point_error": true, "anisotropy_field_T": 4.8, "magnetic_hardness_parameter": 1.02, "bound_on_the_energy_product_kJ_per_m3": 1065, "spin_magnetisation_T": 2.31, "orbital_moments_μB": {"spins along b": {"Fe2": 0.058, "Fe1": 0.119, "Fe3": 0.059, "Ir": 0.058}, "spins along a": {"Fe2": 0.062, "Fe1": 0.093, "Fe3": 0.075, "Ir": 0.073}}}, "ground_state": {"method": "r²SCAN", "program": "dft", "energy_above_hull_meV_per_atom": 7, "magnetic_order": "ferromagnetic"}, "notes_on_the_results": {"notes": ["Spin–orbit coupling is added to the collinear state by second variation. In r²SCAN the spin moments within atomic spheres are Fe2 2.90, Fe1 3.01, Fe3 2.93, Ir 0.76 μB. The magnetic atoms are taken to be those of Fe2, Fe1 and Fe3.", "The easiest direction is b. Spins along a cost 0.41 meV per magnetic atom more, and along c, the hardest, 0.55. The barrier between the first two is K = 4.43 MJ/m³, to within about 0.08 from the k-points and how they are summed.", "In meV per magnetic atom, the energy along a less that along b is made of +0.42 from spin–orbit coupling in second variation with smearing, +0.00 from removing the smearing and −0.01 from the dipolar fields between the atoms (without a sample's shape). Half the change in each element's spin–orbit energy is Fe −0.10, Ir +0.50. That splits what two elements cause together equally between them, and would add up to the first part if second order were exact.", "Orbital moments are means over a site's atoms, projected on orthogonalised (Löwdin) atomic orbitals, in second variation, and positive where parallel to the atom's spin.", "The dipolar part is summed over the spin density of the run without spin–orbit coupling. It leaves out each atom's field on itself, taking an atom to be all the points that lie nearest to it. With touching spheres as the atoms, it would be +0.00 meV per magnetic atom, in place of −0.01.", "In its projected form, r²SCAN sees the spin density only along the direction that is being tested, so a tilt of the spins away from that direction has no exchange field.", "The finest k-mesh has 18,225 points. The directions' energies are summed on it by tetrahedra, which have no smearing but converge more slowly with the k-mesh. The density, the spin and orbital moments and the elements' shares have a Gaussian smearing of 0.1 eV. The PAW data and the cutoff, of 627 eV, are the defaults of the DFT code.", "The remaining notes are on the crystal's structure and ground state.", "The crystal's relaxation moved far from the starting structure.", "The crystal's relaxation began in space group Amm2 with 6 atoms in the primitive cell, and ended within 0.03 Å of the higher symmetry of space group Cmmm.", "Another structure of this formula, one from Alexandria in space group Cmmm too but with its atoms arranged differently, lies 6 meV per atom below the crystal."]}, "run_times": {"this_property": ["r²SCAN single point (6 atoms, 675 k-points, spin-polarised): 24 s on 4 vCPUs (Intel Xeon).", "NumPy and SciPy, dipolar sum over the spin density: 3 s on 4 vCPUs (Intel Xeon).", "r²SCAN single point with force-theorem magnetic anisotropy, continued from the converged state, 2 runs (6 atoms, 675 k-points, spin-polarised): 3.7 min (5,400-point k-mesh for the non-self-consistent bands) and 7.6 min (18,225-point k-mesh for the non-self-consistent bands) on 4 vCPUs (Intel Xeon).", "Together these used 47 vCPU-minutes."]}}